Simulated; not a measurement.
{"formula": "AlPO4", "space_group": "P6_3mc", "property": "second-order optical susceptibility", "method": {"name": "r²SCAN perturbation theory to third order, for the electrons at low frequency with the ions held", "program": "The DFT code, with our own scripts for the figures over directions", "known_error": "In our tests on 17 crystals with gaps over 1.5 eV in r²SCAN, a main entry was typically 15% from the one measured with infrared light and at worst 3 times it, in NaNO₂, and small entries were far rougher."}, "notes": ["The response has local fields but no excitons, and keeps r²SCAN's own gap, which is about 6.0 eV on its k-mesh, though a mesh can miss the band edges.", "d is half of χ⁽²⁾, in Voigt's notation with x along a and z along c. Symmetry, and Kleinman's at low frequency, gives the entries that aren't listed, and all change sign in the inverted crystal.", "A powder's d is Kurtz and Perry's root mean square over orientations, which ignores phase matching. The largest d is a size, without its sign.", "Miller's ratio is the powder's d over the cube of the mean linear susceptibility.", "The remaining notes are on the crystal's structure and ground state.", "The gap in r²SCAN is typically 20 to 30% too narrow, by our tests."], "caution": "Some of these results are doubtful; see the notes after them.", "structure": {"cell": {"a": 5.299, "c": 8.641}, "sites": [["Al", "2b", "1/3", "2/3", 0], ["P", "2b", "1/3", "2/3", 0.3753], ["O", "2b", "1/3", "2/3", 0.1996], ["O", "6c", 0.4893, 0.5107, 0.4339]], "relaxed_in": "r²SCAN", "starting_structure": "a calculated one from the Materials Project"}, "values": {"powder_d_pm_per_V": 0.13, "largest_d_with_pump_and_harmonic_polarised_alike_pm_per_V": 0.22, "light_polarised_for_that_d": "along c", "d_pm_per_V": {"d33": -0.22, "d31": 0.13}, "refractive_indices_for_light_polarised": {"across c": 1.396, "along c": 1.398}, "miller_ratio_pm_per_V": 0.152}, "measured": ["Measured on AlPO4 (rhombohedral): refractive index 1.5247 (single crystal, at 589 nm, in the basal plane, 298 K).", "Measured on AlPO4 (rhombohedral): refractive index 1.5338 (single crystal, at 589 nm, along c, 298 K).", "Measured on AlPO4 (phase not stated): refractive index 1.5243 (single crystal, at 600 nm, in the basal plane, 298 K).", "Measured on AlPO4 (P3221): refractive index 1.529 (at 589 nm, along c, mineralogical optical data)."], "ground_state": {"method": "r²SCAN", "program": "dft", "energy_above_hull_meV_per_atom": 25, "magnetic_order": "none"}, "notes_on_the_results": {"notes": ["A vibration at Γ is imaginary, at 84i cm⁻¹, so in r²SCAN the crystal would distort, unless zero-point motion or heat holds it. The values are for the structure as it stands.", "The remaining notes are on the crystal's structure and ground state.", "The crystal lies 25 meV per atom above another structure of this formula, a measured one (COD 9010367) in space group P3_121."]}, "run_times": {"this_property": ["r²SCAN DFPT Raman tensors and χ⁽²⁾ with their ground state (12 atoms, 18 k-points, 48-point k-mesh for the density and further k-points of its own for the field's response): 50 s on 16 vCPUs (Intel Xeon)."]}}